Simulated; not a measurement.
{"formula": "NiSn3F9", "space_group": "Cc", "property": "Bader charges", "method": {"name": "r²SCAN+U (U = 2.4 eV on Ni), with Bader's analysis of the density", "program": "our DFT code", "known_error": "In our tests on over 100 crystals, our DFT code's and VASP's mean charges of an element differed by 0.01 e in the median, and by about 0.3 e at most, in perchlorates, where our DFT code's match a calculation with all the electrons."}, "notes": ["Sites are numbered by element in the order of the structure's list, and are given only where an element's atoms differ by 0.05 e or more.", "A Bader charge is not an oxidation state: in a salt it's usually smaller, and in an alloy it also counts how the atoms share the space.", "Our own script averages the atoms' charges, and gives any maximum of the density on a bond between two like atoms of a non-metal or metalloid to those atoms.", "The values leave out spin–orbit coupling.", "The remaining notes are on the crystal's structure and ground state.", "In our tests on five chlorides and bromides, the gap in r²SCAN with a U was up to 1.5 eV too narrow. We have tested no fluoride, whose gap may be several eV too narrow.", "r²SCAN+U can choose the wrong magnetic order, or give one to a crystal that really has none."], "caution": "The crystal's structure or ground state is in some doubt; see the notes after the results.", "structure": {"cell": {"a": 13.86, "b": 7.162, "c": 9.412, "beta": 114.5}, "sites": [["Ni", "4a", 0, 0.1902, 0], ["Sn", "4a", 0.0647, 0.4869, 0.2906], ["Sn", "4a", 0.2397, 0.0108, 0.3654], ["Sn", "4a", 0.3309, 0.4334, 0.7065], ["F", "4a", 0.0346, 0.2247, 0.8156], ["F", "4a", 0.0475, 0.4631, 0.0562], ["F", "4a", 0.1475, 0.1116, 0.1422], ["F", "4a", 0.1646, 0.289, 0.4285], ["F", "4a", 0.2057, 0.4023, 0.8123], ["F", "4a", 0.3178, 0.1433, 0.7377], ["F", "4a", 0.3515, 0.2169, 0.3724], ["F", "4a", 0.4395, 0.4375, 0.9404], ["F", "4a", 0.4754, 0.2879, 0.6931]], "relaxed_in": "r²SCAN+U (U = 2.4 eV on Ni)", "starting_structure": "a calculated one from the Alexandria database"}, "values": {"mean_charges_e": {"Ni": 1.49, "Sn": 1.82, "F": -0.77}, "charges_of_unlike_sites_e": {"Sn1": 2.19, "Sn2": 1.64, "Sn3": 1.64}, "mean_basin_volumes_Å3": {"Ni": 8.8, "Sn": 21.5, "F": 15.2}}, "ground_state": {"method": "r²SCAN+U", "program": "our DFT code", "energy_above_hull_meV_per_atom": 127, "magnetic_order": "antiferromagnetic"}, "notes_on_the_results": {"notes": ["The remaining notes are on the crystal's structure and ground state.", "A non-collinear magnetic order, of which none was calculated, is likely to be lower."]}, "run_times": {"this_property": ["Our DFT code, r²SCAN+U single point with Bader charges (26 atoms, 100 k-points, spin-polarised): 2.5 min on 16 vCPUs (AMD EPYC)."]}}